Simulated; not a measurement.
{"formula": "BaZnBi2", "space_group": "I4/mmm", "property": "core-level shift in X-ray photoemission", "of": {"line": "Ba 3d", "reference": "barium, in space group 229"}, "method": {"name": "r²SCAN without spin–orbit coupling, with a core electron lifted to the Fermi level on one atom in a supercell of 72 atoms, and the valence electrons relaxed (ΔSCF). Our own script subtracts the reference crystal's result", "program": "VASP 6.6.1", "known_error": "In our tests on 43 lines of metals it missed the measured shifts by 0.3 eV on average, and Pd's and Pt's in intermetallics were about 0.6 too high."}, "notes": ["A positive shift is a higher binding energy than the reference's. The initial-state part is from the level's depth in the ground state, and the screening part is positive where the hole is screened less well than in the reference. Satellites, vibrations and surfaces are left out.", "The level's depth is from the crystal's own cell, and the screening part from two runs of the supercell with the same settings, with the hole and without. There the hole's atom is a species of its own, and the others may have softer PAW files.", "The reference was calculated at its measured structure."], "structure": {"cell": {"a": 4.608, "c": 23.812}, "sites": [["Ba", "4e", 0, 0, 0.1196], ["Zn", "4d", 0, 0.5, 0.25], ["Bi", "4c", 0, 0.5, 0], ["Bi", "4e", 0, 0, 0.3197]], "relaxed_in": "r²SCAN+rVV10", "starting_structure": "a calculated one from the Materials Project"}, "values": {"binding_energy_from_the_fermi_level_eV": 780.02, "binding_energy_shift_eV": -0.48, "initial_state_part_eV": -1.0, "screening_part_eV": 0.53, "counted_from": "the Fermi level", "reference_counted_from": "the Fermi level"}, "ground_state": {"method": "r²SCAN+rVV10", "program": "our DFT code", "energy_above_hull_meV_per_atom": 1, "magnetic_order": "none"}, "run_times": {"this_property": ["VASP, r²SCAN ground state with its core levels, 2 runs: 29 s (1 atom, 15×15×15 k-mesh) and 2.1 min (8 atoms, 512 k-points) on 16 vCPUs.", "VASP, r²SCAN ΔSCF core-level binding energy from a ground state and a core-hole run, 2 runs: 5.8 min (27 atoms, 3×3×3 k-mesh) and 29 min (72 atoms, 16 k-points) on 16 vCPUs (AMD EPYC).", "Together these used 9.9 vCPU-hours.", "Its runs, timed or not, include those on its reference."]}}